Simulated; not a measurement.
{"fragment": "Al(CH3)Cl", "formula": "AlCH3Cl", "face": "Rh(100)", "about": "Part of a network of reactions for the thermal atomic layer deposition of Rh on itself. The slab was cut from the crystal at rev-vdW-DF2's lattice (a = 3.811 Å), and is 7.6 Å thick, with its lowest 60% of atoms held. In rev-vdW-DF2 its surface energy is 14% above that of the lowest face that was tried, (111). In rev-vdW-DF2's tests of this slab with Cl, CO and an adatom, a finer k-mesh than the energies' moved an energy of adsorption by up to 0.01 eV (0.6%), a wider cell (where the site was the same) by 0.007 eV (0.4%), and more held layers by 0.02 eV (1.1%), where the percentages are of those energies' mean size.", "method": "Plane-wave PAW DFT. rev-vdW-DF2 made the structures and vibrations, from starts that learned potentials proposed, and r²SCAN+rVV10, optB88-vdW and RPBE are single points on those structures. optB88-vdW is close kin to rev-vdW-DF2, so their agreement shows little, and RPBE has no dispersion, so it binds large fragments too weakly. A star marks what is adsorbed. Each fragment is alone in its cell on a clean face, where a film that grows is crowded and rough. Energies are electronic, with no zero-point energy unless they say so. The slab is Rh80, with its lowest 48 atoms held, in a cell of 1.16 nm² by 25 Å, with a dipole correction. Its k-mesh is 2×2 shifted for structures and 3×3 for energies, which are extrapolated from a Gaussian smearing of 0.2 eV. Each energy had a search for lower electronic states. rev-vdW-DF2's also tested for a magnet, and the other methods have spin only where it found one. Free molecules and solids were relaxed in rev-vdW-DF2 too, in cells and meshes of their own, and each method has one cutoff for them and the slab. Atoms count as bonded within 1.22 times the sum of their covalent radii plus 0.1 Å, and hollows of different stacking aren't told apart. Wavenumbers are with the slab held still, so by the reduced mass the stretch of a bond to one of its atoms is too low, by up to about half where that atom is much the lighter.", "search": "The learned potential PET-MAD relaxed 112 starts, which were made by docking it at random sites. It then tried 64 changes to the lowest. Another learned potential relaxed 144 more starts. DFT relaxed 3 of the proposed structures.", "known_errors": ["Against 9 binding energies of H, O and small molecules on Ru, Rh and Ir, derived from measurements, the mean absolute error was 0.33 eV (29% of the mean size) in rev-vdW-DF2, 0.49 (43%) in r²SCAN+rVV10, 0.33 (29%) in optB88-vdW and 0.29 (25%) in RPBE. In rev-vdW-DF2, all of them were too strong. RPBE's error is mostly that of NH₃ and two alkanes, which it binds too weakly or not at all. In rev-vdW-DF2, 7 differences between them of over 0.2 eV (0.61 on average) were 25% off, and 100% had the right sign. So rev-vdW-DF2 missed our pass mark (0.2 eV and 25%, with differences under 50% off and 85% right in sign). Trends between faces are barely tested. No measured case had a halogen, a precursor or a large ligand, or was on Mo or a compound.", "In all 26 whole reactions that were checked against tabulated enthalpies (of metal halides, carbonyls and RuO₄), all four methods put the way from the gaseous precursor to the film too far uphill, by a mean 1.6 to 1.9 eV a molecule (47% to 57% of the mean size). Their spread doesn't show this error, and how it's shared among the steps is unknown.", "A random 75 early fragments were searched again, about three times as hard and from another seed. In rev-vdW-DF2 that found a state over 0.1 eV lower (3% of a mean formation energy) in 6 of them, by at most 0.8 eV. The larger ones among them had had about 50 to 65 starts on PET-MAD, where later ones have 112."], "first_starts_that_became_something_else_on_PET-MAD": {"Al(CH3)* + Cl*": 89, "AlCl* + CH3*": 22}, "formation_energy_eV": {"reaction": "Al(solid) + CH4(g) + HCl(g) → Al(CH3)Cl* + H2(g)", "rev-vdW-DF2": -2.72, "r²SCAN+rVV10": -2.99, "optB88-vdW": -2.88, "RPBE": -1.78, "range": "1.21 eV, 47% of their mean size (0.27 eV without RPBE)", "signs": "agree"}, "in_rev-vdW-DF2": {"bonded": "Al to 4 Rh; Cl to 2 Rh", "bonds_to_the_slab_Å": {"Al1–Rh(s)": [2.47, 2.47, 3.1, 3.1], "Cl6–Rh(s)": [2.49, 2.49]}, "own_bonds_Å": {"Al1–C2": 1.96, "C2–H3": 1.1, "C2–H4": 1.1, "C2–H5": 1.1, "Al1–Cl6": 2.38}, "bader_charge_e": 0.74, "bader_charges_e": {"Al1": 2.02, "C2": -0.71, "H3": 0.01, "H4": 0.01, "H5": 0.01, "Cl6": -0.61}, "work_function_eV": {"clean": 5.37, "with_it": 5.12}, "d_band_centre_of_the_bonded_atoms_when_clean_eV": -1.69, "largest_move_of_a_slab_atom_Å": 0.1, "wavenumbers_cm-1": "26 75 97 106 117 157 173 227 277 624 628 662 1156 1391 1397 2936 3018 3029", "poses_and_their_eV_above_it_on_the_structures_mesh": [["Al to 4 Rh; Cl to 2 Rh", 0.0], ["Al to 4 Rh; C to 1 Rh; Cl to 1 Rh", 0.22]], "structure_Å": "Al1 0.00 0.00 1.95; C2 -0.01 -0.56 3.83; H3 -0.02 -1.66 3.90; H4 0.88 -0.18 4.35; H5 -0.91 -0.17 4.34; Cl6 0.00 2.37 2.10; Rh(s) -1.41 2.02 0.08; Rh(s) -1.35 -0.68 -0.01; Rh(s) 1.42 2.02 0.08; Rh(s) 1.35 -0.68 0.00"}, "doubts": ["Some of these results are doubtful; see the notes after them."], "notes_on_the_results": {"doubts": ["In DFT 1 of its 3 starts didn't stay whole, and the lowest of those became Al(CH3)* + Cl*, so this minimum may be a high and short-lived one, whose energy is no guide to how strongly the face binds it."]}, "run_times": ["a search for a fragment's poses with the learned potential PET-MAD (86 atoms): 824 s on 16 vCPUs (Intel Xeon).", "relaxations with a learned potential, and not DFT (86 atoms): 23 s on one shared H100.", "rev-vdW-DF2 relaxation of a slab, 4 runs (80 to 86 atoms): 67 to 435 s each on 16 vCPUs (AMD EPYC, Intel Xeon).", "rev-vdW-DF2 single point on a slab, with a search for lower electronic states, 3 runs (80 to 86 atoms): 36 to 995 s each on 16 vCPUs (AMD EPYC, Intel Xeon).", "r²SCAN+rVV10 single point on a slab, with a search for lower electronic states, 2 runs (80 to 86 atoms): 157 to 750 s each on 16 vCPUs (AMD EPYC, Intel Xeon).", "optB88-vdW single point on a slab, with a search for lower electronic states, 2 runs (80 to 86 atoms): 83 to 129 s each on 16 vCPUs (AMD EPYC, Intel Xeon).", "RPBE single point on a slab, with a search for lower electronic states, 2 runs (80 to 86 atoms): 153 to 165 s each on 16 vCPUs (Intel Xeon).", "rev-vdW-DF2 force constants of an adsorbate by finite differences in the DFT code (86 atoms): 834 s on 16 vCPUs (AMD EPYC)."]}